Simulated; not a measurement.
{"formula": "Sr2ZnAl4Si3", "space_group": "P-4m2", "property": "orbital make-up of the electronic states", "method": {"name": "r²SCAN, with Löwdin's projections of the states", "program": "our DFT code", "known_error": "In our tests on 61 crystals, our DFT code and VASP agreed within 0.05 eV on a centre and 1 point on a share nine times in ten, but another choice of orbitals often changes a share by 10 to 60% of itself, and typically moves a centre by 0.1 eV, or by 0.3 for an early metal's d and 0.7 for a metal's p."}, "notes": ["Our DFT code projects the states on free atoms' orbitals, made orthogonal by Löwdin's method, and our own script averages over energy, so counts and shares are approximate.", "A shell's centre is the mean energy of the middle 80% of its filled states, over all its element's atoms, and its marks are the means around their 10% and 90% points. Its count includes its share of the bonds, so a formally empty shell has one too.", "In our tests against measurement (in arXiv:1505.05245 and arXiv:2007.11150), r²SCAN put the d states of Zn and Cd 1.6 to 3.2 eV too high.", "Energies are from the Fermi level, and states are counted down to −17 eV. A shell may have gaps between its marks, so its centre is a mean and needn't be a level. Weight in a distant band can pull a mark far out, and the centre too.", "Densities of states are of both spins, and are converged to about 5%, except beside narrow peaks and in dips. Those at the Fermi level are averaged over about 0.1 eV, so beside a steep edge they take in its tail.", "The rest of the states lies in shells that aren't named, such as most elements' outer s, or in no orbital, as between the atoms. Most metals' empty p shells aren't projected on, so their neighbours' counts and shares take in part of that weight.", "The empty d shell of Sr is projected on for the shares, and not for the counts.", "The d shell of Sr is wide enough to take in part of the neighbours' states, so its weight at the Fermi level can be too high."], "values": {"filled_shells": {"Zn 3d": {"electrons_per_atom": 9.9, "centre_eV": -7.88, "lower_mark_eV": -8.1, "upper_mark_eV": -7.6}, "Al 3p": {"electrons_per_atom": 2.3, "centre_eV": -4.14, "lower_mark_eV": -9.5, "upper_mark_eV": -1.0}, "Si 3p": {"electrons_per_atom": 3.2, "centre_eV": -3.84, "lower_mark_eV": -6.8, "upper_mark_eV": -1.6}}, "states_at_the_fermi_level_per_eV_per_atom": 0.24, "mean_states_per_eV_per_atom_in_ranges_from_the_fermi_level": {"−1.5 to 0 eV": 0.25, "−0.3 to 0 eV": 0.26, "0 to 0.3 eV": 0.29, "0 to 1.5 eV": 0.5}, "shares_at_the_fermi_level_percent": {"Al 3p": 34, "Sr 4d": 18, "Si 3p": 12, "the rest": 36}, "states_at_the_fermi_level_per_eV_per_atom_of_its_element": {"Sr 4d": 0.22, "Zn 3d": 0.008, "Al 3p": 0.2, "Si 3p": 0.095}}, "structure": {"cell": {"a": 4.492, "c": 10.201}, "sites": [["Sr", "2g", 0, 0.5, 0.2402], ["Zn", "1a", 0, 0, 0], ["Al", "1c", 0.5, 0.5, 0.5], ["Al", "1d", 0, 0, 0.5], ["Al", "2g", 0, 0.5, 0.8763], ["Si", "1b", 0.5, 0.5, 0], ["Si", "2g", 0, 0.5, 0.6257]], "relaxed_in": "r²SCAN", "starting_structure": "a calculated one from the Alexandria database"}, "ground_state": {"method": "r²SCAN", "program": "our DFT code", "energy_above_hull_meV_per_atom": 88, "magnetic_order": "none"}, "notes_on_the_results": {"notes": ["Within 1.5 eV of the Fermi level the density of states, per eV and atom and averaged over about 0.1 eV, is highest (0.65) at the upper end of that range. Within 1.5 eV of the Fermi level it is lowest (0.16) at −0.85 eV."]}, "run_times": {"this_property": ["Our DFT code, r²SCAN single point with density of states, 2 runs (10 atoms, 256 k-points, 1,575-point k-mesh for the density of states): 20 to 21 s each on 16 vCPUs (AMD EPYC).", "Of these, the runs added for the analysis of the shells (methods run: r²SCAN) used 5.3 vCPU-minutes.", "Of these, the runs added for the analysis of the Fermi level (methods run: r²SCAN) used 5.6 vCPU-minutes.", "A calculation may also rest on runs that weren't added for it."]}}